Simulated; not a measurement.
{"formula": "Ba8MgAu4", "space_group": "C2/m", "property": "plasma frequency and Fermi velocity", "method": {"name": "r²SCAN", "program": "The DFT code and BoltzTraP2 26.3.1", "known_error": "In our tests on 28 metals, its plasma frequencies missed the measured ones by 13% in the median and were mostly too high, most of all in the magnets Fe and FeSn, at 1.7 and 2.6 times the measured."}, "notes": ["BoltzTraP2 interpolated the bands from 787 irreducible k-points. The sums over the Fermi surface are at 300 K, without spin–orbit coupling. The plasma frequency is Drude's, unscreened. All electrons are taken to have one mean free path λ, which isn't calculated. Correlations that make electrons heavier are left out.", "These are the figures of the magnetic order that is given, and can change much with that order."], "caution": "The crystal's structure or ground state is in some doubt; see the notes after the results.", "values": {"plasma_frequency_eV": 1.63, "rms_fermi_velocity_1e5_m_per_s": 2.33, "resistivity_times_mean_free_path_1e-16_ohm_m2": 46.9, "lowest_plasma_frequency_eV": 1.42, "highest_plasma_frequency_eV": 1.76, "resistivity_times_mean_free_path_along_best_axis_1e-16_ohm_m2": 41.2, "resistivity_times_mean_free_path_along_worst_axis_1e-16_ohm_m2": 57.3, "spin_polarisation_of_current_percent": -5}, "structure": {"cell": {"a": 20.673, "b": 4.846, "c": 15.195, "beta": 131.11}, "sites": [["Ba", "4i", 0.0397, 0, 0.6907], ["Ba", "4i", 0.3227, 0, 0.3958], ["Ba", "4i", 0.3241, 0, 0.9606], ["Ba", "4i", 0.3913, 0, 0.7366], ["Mg", "2a", 0, 0, 0], ["Au", "4i", 0.1868, 0, 0.4604], ["Au", "4i", 0.3217, 0, 0.176]], "relaxed_in": "r²SCAN", "starting_structure": "a calculated one from the Alexandria database"}, "ground_state": {"method": "r²SCAN", "program": "dft", "energy_above_hull_meV_per_atom": null, "magnetic_order": "ferrimagnetic", "kind_of_order_is_decided_in_this_method": false}, "notes_on_the_results": {"notes": ["The plasma frequency is 1.76 eV along b, 1.69 at 14° from a and 1.42 at 14° from the normal to the ab plane, with a root mean square of 1.63.", "The resistivity times λ is 41.2 × 10⁻¹⁶ Ω m² along b, 45.0 at 10° from a and 57.3 at 10° from the normal to the ab plane, with a harmonic mean of 46.9.", "The mean plasma frequency is 1.13 eV for the majority spin and 1.18 eV for the minority spin, which add in squares. In these sums the two spins have 0.37 and 0.45 states per eV and atom, with root-mean-square velocities of 2.41 and 2.27 × 10⁵ m/s. With one relaxation time, the current's spin polarisation is 5%, in favour of the minority spin.", "The remaining notes are on the crystal's structure and ground state.", "The magnetic order is undecided, since the lowest states are too close to rank with confidence. The spin density's absolute value adds up to 2.49 μB per formula unit, and the moments within atomic spheres, without their signs, to 0.12. Before it's relaxed, this state lies 3.8 meV per atom below the one without spin, and 3.8 on a finer k-mesh. Another pattern of the spins is too close in energy to rank, so the pattern is in doubt, and with it the bands near the Fermi level. DFT often gives a metal weak moments that the real one lacks, so this one's may not be real.", "A further run with spin–orbit coupling ended with markedly other moments than the ground state's, which may or may not be the coupling's doing.", "The energy above the hull has no value, since the competing phases weren't searched for spins that no one atom holds, which could lower them too. The crystal's state without spin lies at least 49 meV per atom above the hull, by our list of measured and predicted phases in the same method, and perhaps much more."]}, "run_times": {"this_property": ["r²SCAN single point with band energies (13 atoms, 192 k-points, bands at 40 k-points, spin-polarised): 15 min on 4 vCPUs (Intel Xeon).", "r²SCAN single point with band energies, 7 runs (13 atoms, 192 k-points, spin-polarised): from 2.6 min to 6.3 min (both of those: bands at 320 k-points) on 16 vCPUs (Intel Xeon), summing to 30 min.", "BoltzTraP2, band interpolation and Boltzmann transport, 4 runs (13 atoms, 16 bands): from 4 s (296 irreducible k-points) to 7 s (787 irreducible k-points) on 4 vCPUs, summing to 22 s.", "Together these used 9.0 vCPU-hours."]}}